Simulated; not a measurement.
{"formula": "Sr2Ag", "space_group": "I4/mcm", "property": "Bader charges", "method": {"name": "r²SCAN, with Bader's analysis of the density", "program": "our DFT code", "known_error": "In our tests on over 100 crystals, our DFT code's and VASP's mean charges of an element differed by 0.01 e in the median, and by about 0.3 e at most, in perchlorates, where our DFT code's match a calculation with all the electrons."}, "notes": ["A Bader charge is not an oxidation state: in a salt it's usually smaller, and in an alloy it also counts how the atoms share the space.", "Our own script averages the atoms' charges, and gives any maximum of the density on a bond between two like atoms of a non-metal or metalloid to those atoms.", "Electrons between the atoms, as in an electride, count as an atom's unless the density has a maximum there."], "values": {"mean_charges_e": {"Sr": 0.93, "Ag": -1.87}, "mean_basin_volumes_Å3": {"Sr": 31.7, "Ag": 51.2}}, "structure": {"cell": {"a": 7.919, "c": 7.315}, "sites": [["Sr", "8h", 0.1815, 0.6815, 0], ["Ag", "4a", 0, 0, 0.25]], "relaxed_in": "r²SCAN", "starting_structure": "a calculated one from the Alexandria database"}, "ground_state": {"method": "r²SCAN", "program": "our DFT code", "energy_above_hull_meV_per_atom": 31, "magnetic_order": "none"}, "notes_on_the_results": {"notes": ["The remaining notes are on the crystal's structure and ground state.", "Another structure of this formula, one from Alexandria in space group C2/m, lies 23 meV per atom below the crystal."]}, "run_times": {"this_property": ["Our DFT code, r²SCAN single point with Bader charges (6 atoms, 8×8×8 k-mesh): 16 s on 4 vCPUs (AMD EPYC)."]}}